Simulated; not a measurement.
{"formula": "Cr7Al45", "space_group": "C2/m", "property": "surface energy and work function", "of": {"face": "(1 0 0)", "terminations": ["half a plane of Al, with 2 Al at 0.32 Å and 2 Al at 0.49 Å beneath it as cut", "half a plane of Al, with 2 Al at 0.73 Å and Al at 0.97 Å beneath it as cut"]}, "method": {"name": "r²SCAN on a slab", "program": "dft"}, "notes": ["The cut leaves half of one plane on each side, and a face that ends in a whole plane can have very different values.", "The cut breaks 43.0 Al–Al (2.64 to 3.13 Å) and 11.1 Cr–Al (2.46 to 2.76 Å) bonds per nm², for the two new faces together.", "The slab's two sides differ, so its energy and stress are their means, and any pair of numbers is in the order of the terminations.", "The slab is bare and stoichiometric. A learned potential (PET-OMat) chose its cut and starting positions, from which r²SCAN relaxed it, with its middle held.", "The remaining notes are on the crystal's structure and ground state.", "r²SCAN puts the magnetic metals Cr, Fe and Co too low in energy beside many of their compounds, so one that has been made can seem unstable, most of all where that element is among its competing phases.", "r²SCAN can give a metal moments that are too large, or that the real one lacks, and can choose the wrong order."], "caution": "Some of these results are doubtful; see the notes after them.", "values": {"mean_surface_energy_J_per_m2": null, "work_function_eV": null}, "structure": {"cell": {"a": 20.454, "b": 7.501, "c": 10.857, "beta": 107.5}, "sites": [["Cr", "2a", 0, 0, 0], ["Cr", "4i", 0.2506, 0, 0.2395], ["Cr", "8j", 0.085, 0.3275, 0.4176], ["Al", "2d", 0, 0.5, 0.5], ["Al", "4i", 0.0806, 0, 0.4406], ["Al", "4i", 0.0893, 0, 0.8453], ["Al", "4i", 0.1287, 0, 0.1131], ["Al", "4i", 0.2243, 0, 0.992], ["Al", "4i", 0.292, 0, 0.5136], ["Al", "4i", 0.3741, 0, 0.3668], ["Al", "4i", 0.3851, 0, 0.7718], ["Al", "4i", 0.4775, 0, 0.243], ["Al", "8j", 0.0362, 0.1882, 0.2055], ["Al", "8j", 0.0455, 0.1963, 0.6222], ["Al", "8j", 0.0689, 0.3162, 0.9906], ["Al", "8j", 0.1646, 0.3068, 0.8534], ["Al", "8j", 0.1812, 0.187, 0.3543], ["Al", "8j", 0.1899, 0.1869, 0.6177], ["Al", "8j", 0.2066, 0.3118, 0.1339]], "relaxed_in": "r²SCAN", "starting_structure": "a calculated one from the Materials Project", "slab": {"atoms": 104, "thickness_A": 19.5, "surface_cell": {"a": 7.5, "b": 10.86, "gamma": 90.0}}}, "ground_state": {"method": "r²SCAN", "program": "dft", "energy_above_hull_meV_per_atom": 20, "magnetic_order": "antiferromagnetic"}, "notes_on_the_results": {"notes": ["The slab, or the cell that it's set against, may not have kept the crystal's state of spins and orbitals. So its figures are unreliable, and none is given as a value."], "on_the_method": {"known_error": "None applies, since it gives no value."}}, "run_times": {"this_property": ["The learned potential PET-OMat, first guess at the structure, which DFT may not use (104 atoms): 8 s on 4 vCPUs (AMD EPYC).", "The learned potential PET-OMat, screening and relaxations of candidate slabs, 6 runs: from 8 s (at most 96 atoms) to 2.2 min (at most 200 atoms, 3 faces) on 16 vCPUs, summing to 5.5 min.", "r²SCAN relaxation in a fixed cell, 6 runs (104 atoms, spin-polarised, cell with vacuum): from 38 min (10 k-points, 4 steps) to 1.9 h (20 k-points, 5 steps) on 16 vCPUs, summing to 6.8 h.", "r²SCAN relaxation in a fixed cell (104 atoms, 20 k-points, spin-polarised, cell with vacuum, 6 steps): 6.6 h on 32 vCPUs (AMD EPYC).", "r²SCAN single point, 6 runs (104 atoms, spin-polarised, cell with vacuum): from 31 min (24 k-points) to 54 min (40 k-points) on 16 vCPUs (AMD EPYC), summing to 4.0 h.", "r²SCAN single point, 4 runs (104 atoms, spin-polarised): from 26 min (168 k-points) to 75 min (40 k-points, cell with vacuum) on 32 vCPUs (AMD EPYC), summing to 2.7 h.", "r²SCAN relaxation in a fixed cell, with its SCF unconverged (104 atoms, 20 k-points, spin-polarised, cell with vacuum, 2 steps): 1.8 h on 16 vCPUs (AMD EPYC).", "Together these used 499 vCPU-hours.", "These runs were for 7 cuts of its faces together."]}}